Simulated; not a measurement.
{"formula": "Ca2CrN3", "space_group": "P-1", "property": "Bader charges", "method": {"name": "r²SCAN, with Bader's analysis of the density", "program": "our DFT code", "known_error": "In our tests on over 100 crystals, our DFT code's and VASP's mean charges of an element differed by 0.01 e in the median, and by about 0.3 e at most, in perchlorates, where our DFT code's match a calculation with all the electrons."}, "notes": ["Sites are numbered by element in the order of the structure's list, and are given only where an element's atoms differ by 0.05 e or more.", "A Bader charge is not an oxidation state: in a salt it's usually smaller, and in an alloy it also counts how the atoms share the space.", "Our own script averages the atoms' charges, and gives any maximum of the density on a bond between two like atoms of a non-metal or metalloid to those atoms."], "values": {"mean_charges_e": {"Ca": 1.5, "Cr": 1.58, "N": -1.53}, "charges_of_unlike_sites_e": {"N1": -1.56, "N2": -1.54, "N3": -1.48}, "mean_basin_volumes_Å3": {"Ca": 12.4, "Cr": 8.2, "N": 16.2}}, "structure": {"cell": {"a": 5.528, "b": 5.698, "c": 6.299, "alpha": 72.66, "beta": 67.86, "gamma": 63.79}, "sites": [["Ca", "2i", 0.0883, 0.186, 0.1749], ["Ca", "2i", 0.3436, 0.5522, 0.301], ["Cr", "2i", 0.3546, 0.0592, 0.6885], ["N", "2i", 0.1083, 0.3658, 0.7456], ["N", "2i", 0.3093, 0.9001, 0.4922], ["N", "2i", 0.406, 0.8289, 0.9248]], "relaxed_in": "r²SCAN", "starting_structure": "a measured one from the Crystallography Open Database"}, "ground_state": {"method": "r²SCAN", "program": "our DFT code", "energy_above_hull_meV_per_atom": 0, "magnetic_order": "none"}, "notes_on_the_results": {"notes": ["The remaining notes are on the crystal's structure and ground state.", "At its size, the gap in r²SCAN is typically 20 to 40% too narrow, by our tests, and can be under half the real one."]}, "run_times": {"this_property": ["Our DFT code, r²SCAN single point with Bader charges (12 atoms, 280 k-points): 8 s on 16 vCPUs (AMD EPYC)."]}}